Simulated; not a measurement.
{"fragment": "SiH2CH2CHCH2", "formula": "SiC3H7", "face": "NiSi₂(111)", "about": "Part of a network of reactions for the thermal atomic layer deposition of NiSi2 on itself. The slab was cut from the crystal at rev-vdW-DF2's lattice (a = 5.437 Å), and is 10.9 Å thick, with its lowest 50% of atoms held and Si outermost. In rev-vdW-DF2 it had the lowest surface energy of 18 endings of 9 low-index faces that aren't polar, each in its smallest cell, at chemical potentials midway between those of the film's equilibria with its two neighbouring solids. In rev-vdW-DF2's tests of this slab with Cl, CO and an adatom, a finer k-mesh than the energies' moved an energy of adsorption by up to 0.02 eV (2.5%), a wider cell (where the site was the same) by 0.009 eV (1.1%), and more held layers by 0.01 eV (1.2%), where the percentages are of those energies' mean size.", "method": "Plane-wave PAW DFT. rev-vdW-DF2 made the structures and vibrations, from starts that learned potentials proposed, and r²SCAN+rVV10, optB88-vdW and RPBE are single points on those structures. optB88-vdW is close kin to rev-vdW-DF2, so their agreement shows little, and RPBE has no dispersion, so it binds large fragments too weakly. A star marks what is adsorbed. Each fragment is alone in its cell on a clean face, where a film that grows is crowded and rough. Energies are electronic, with no zero-point energy unless they say so. The slab is Ni36Si72, with its lowest 54 atoms held, in a cell of 1.15 nm² by 27.5 Å, with a dipole correction. Its k-mesh is 2×2 shifted for structures and 3×3 shifted for energies, which are extrapolated from a Gaussian smearing of 0.2 eV. Each energy had a search for lower electronic states. rev-vdW-DF2's also tested for a magnet, and the other methods have spin only where it found one. Free molecules and solids were relaxed in rev-vdW-DF2 too, in cells and meshes of their own, and each method has one cutoff for them and the slab. Atoms count as bonded within 1.22 times the sum of their covalent radii plus 0.1 Å, and hollows of different stacking aren't told apart. Wavenumbers are with the slab held still, so by the reduced mass the stretch of a bond to one of its atoms is too low, by up to about half where that atom is much the lighter.", "search": "The learned potential PET-MAD relaxed 56 starts, which were made by docking it at random sites. It then tried 32 changes to the lowest. Another learned potential relaxed 96 more starts. DFT relaxed 2 of the proposed structures.", "known_errors": ["Against 9 binding energies of H, O and small molecules on Ru, Rh and Ir, derived from measurements, the mean absolute error was 0.33 eV (29% of the mean size) in rev-vdW-DF2, 0.49 (43%) in r²SCAN+rVV10, 0.33 (29%) in optB88-vdW and 0.29 (25%) in RPBE. In rev-vdW-DF2, all of them were too strong. RPBE's error is mostly that of NH₃ and two alkanes, which it binds too weakly or not at all. In rev-vdW-DF2, 7 differences between them of over 0.2 eV (0.61 on average) were 25% off, and 100% had the right sign. So rev-vdW-DF2 missed our pass mark (0.2 eV and 25%, with differences under 50% off and 85% right in sign). Trends between faces are barely tested. No measured case had a halogen, a precursor or a large ligand, or was on Mo or a compound.", "A random 75 early fragments were searched again, about three times as hard and from another seed. In rev-vdW-DF2 that found a state over 0.1 eV lower (3% of a mean formation energy) in 6 of them, by at most 0.8 eV. The larger ones among them had had about 50 to 65 starts on PET-MAD, where later ones have 112."], "first_starts_that_became_something_else_on_PET-MAD": {"SiHCH2CHCH2* + H*": 4, "cyclo[CH(CH2)CH2SiH2]*": 1, "[CH2]1[CH]2[CH2][SiH2]12*": 1}, "formation_energy_eV": {"reaction": "3 CH4(g) + SiH4(g) → SiH2CH2CHCH2* + 4.5 H2(g)", "rev-vdW-DF2": 1.61, "r²SCAN+rVV10": 1.74, "optB88-vdW": 1.55, "RPBE": 2.92, "range": "1.37 eV, 70% of their mean size (0.19 eV without RPBE)", "signs": "agree"}, "in_rev-vdW-DF2": {"bonded": "C to 1 Si (×2); Si to 1 Si", "bonds_to_the_slab_Å": {"C1–Si(s)": [1.95], "C4–Si(s)": [1.99], "Si9–Si(s)": [2.35]}, "own_bonds_Å": {"C1–C4": 1.57, "C4–C6": 1.54, "C6–Si9": 1.91, "Si9–H10": 1.5, "Si9–H11": 1.5}, "bader_charge_e": -0.99, "bader_charges_e": {"C1": -0.61, "C4": -0.53, "C6": -0.65, "Si9": 2.06}, "work_function_eV": {"clean": 4.74, "with_it": 4.42}, "largest_move_of_a_slab_atom_Å": 0.25, "structure_Å": "C1 0.00 0.00 1.82; H2 -0.46 0.78 2.44; H3 0.98 -0.22 2.27; C4 -0.90 -1.29 1.85; H5 -0.30 -2.08 2.34; C6 -2.19 -1.09 2.68; H7 -1.92 -0.99 3.75; H8 -2.83 -1.98 2.60; Si9 -3.29 0.41 2.28; H10 -4.70 0.09 2.66; H11 -2.86 1.61 3.08; Si(s) 0.44 0.81 0.09; Si(s) -1.28 -2.16 0.11; Si(s) -3.30 0.96 -0.01"}, "run_times": ["a search for a fragment's poses with the learned potential PET-MAD (119 atoms): 333 s on 16 vCPUs (AMD EPYC).", "relaxations with a learned potential, and not DFT (119 atoms): 23 s on one shared H100.", "rev-vdW-DF2 relaxation of a slab, 3 runs (108 to 119 atoms): 33 to 187 s each on 16 vCPUs (AMD EPYC).", "rev-vdW-DF2 single point on a slab, with a search for lower electronic states, 3 runs (108 to 119 atoms): 26 to 319 s each on 16 vCPUs (AMD EPYC).", "r²SCAN+rVV10 single point on a slab, with a search for lower electronic states, 2 runs (108 to 119 atoms): 128 to 203 s each on 16 vCPUs (AMD EPYC).", "optB88-vdW single point on a slab, with a search for lower electronic states, 2 runs (108 to 119 atoms): 47 to 88 s each on 16 vCPUs (AMD EPYC).", "RPBE single point on a slab, with a search for lower electronic states, 2 runs (108 to 119 atoms): 45 to 57 s each on 16 vCPUs (AMD EPYC).", "rev-vdW-DF2 force constants of an adsorbate by finite differences in the DFT code, 2 runs (119 atoms): 389 to 745 s each on 16 vCPUs (AMD EPYC)."]}